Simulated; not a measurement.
{"formula": "BiTaO4", "space_group": "Pnna", "property": "the gap and the moments in a hybrid functional", "method": {"name": "a hybrid functional, starting from the crystal as relaxed in r²SCAN", "program": "dft", "settings": {"hybrid": "r2SCAN0"}, "run_in": "r²SCAN0", "as_run": ["The DFT code calculated the crystal as relaxed in r²SCAN, with no atom moved, in r²SCAN0, which has 25% exact exchange at every range, with the rest of exchange and correlation from r²SCAN."], "in_general": "Bands and any moments are made self-consistent in the hybrid from the ground state's magnetic order, with atoms held and without spin–orbit coupling. The less a crystal screens, the more exact exchange it needs. In our tests against 125 nonmagnetic solids' measured gaps, HSE06 was mostly nearer where PBE0 gave under 5 eV, which averaged 0.5 too wide. PBE0 was nearer above. Beyond 6.5 eV both fell short. The DFT code gives the levels and the moments, and our own scripts find the band edges among them.", "caveats": ["Spin–orbit coupling, which is left out, may narrow this gap. In our tests on 266 insulators with bismuth, pooled over methods from PBE and r²SCAN to hybrids and G₀W₀, it took 0.45 eV off the gap in the median, and up to 1.7."]}, "notes": ["The DFT code calculated the crystal as relaxed in r²SCAN, with no atom moved, in r²SCAN0, which has 25% exact exchange at every range, with the rest of exchange and correlation from r²SCAN."], "values": {"band_gap_by_r²SCAN0_in_eV": 5.5}, "structure": {"cell": {"a": 5.66, "b": 11.8, "c": 4.984}, "sites": [["Bi", "4c", 0.25, 0, 0.2209], ["Ta", "4d", 0.6363, 0.25, 0.25], ["O", "8e", 0.0848, 0.0977, 0.9123], ["O", "8e", 0.1435, 0.6959, 0.0059]], "relaxed_in": "r²SCAN", "starting_structure": "a measured one from the Crystallography Open Database"}, "notes_on_the_results": {"notes": ["Band gap (r²SCAN0): 5.50 eV, indirect, from Γ to a point near k = (0.19, 0, 0). At their nearest, the two edges' k-points lie 0.21 Å⁻¹ apart. The least direct gap is 5.53 eV, at Γ. Spin–orbit coupling, which is left out, may narrow this gap. In our tests on 266 insulators with bismuth, pooled over methods from PBE and r²SCAN to hybrids and G₀W₀, it took 0.45 eV off the gap in the median, and up to 1.7. r²SCAN's own gap is 3.54 eV, and its least direct gap is 3.57 eV. Here k is in the reciprocal axes of the conventional cell."]}, "run_times": {"this_calculation": ["r²SCAN0 single point with band energies (24 atoms, 18 k-points, bands at 7 k-points): 2.5 min on 16 vCPUs (Intel Xeon)."]}}